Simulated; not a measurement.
{"formula": "Sr2GaSi3", "space_group": "Pmm2", "property": "Bader charges", "method": {"name": "r²SCAN, with Bader's analysis of the density", "program": "our DFT code", "known_error": "In our tests on over 100 crystals, our DFT code's and VASP's mean charges of an element differed by 0.01 e in the median, and by about 0.3 e at most, in perchlorates, where our DFT code's match a calculation with all the electrons."}, "notes": ["Sites are numbered by element in the order of the structure's list, and are given only where an element's atoms differ by 0.05 e or more.", "A Bader charge is not an oxidation state: in a salt it's usually smaller, and in an alloy it also counts how the atoms share the space.", "Our own script averages the atoms' charges, and gives any maximum of the density on a bond between two like atoms of a non-metal or metalloid to those atoms.", "Electrons between the atoms, as in an electride, count as an atom's unless the density has a maximum there."], "values": {"mean_charges_e": {"Sr": 1.32, "Ga": -0.45, "Si": -0.73}, "charges_of_unlike_sites_e": {"Si1": -0.73, "Si2": -0.7, "Si3": -0.76}, "mean_basin_volumes_Å3": {"Sr": 19.7, "Ga": 23.8, "Si": 25.4}}, "structure": {"cell": {"a": 4.189, "b": 4.713, "c": 7.067}, "sites": [["Sr", "1a", 0, 0, 0], ["Sr", "1c", 0.5, 0, 0.4885], ["Ga", "1b", 0, 0.5, 0.6628], ["Si", "1b", 0, 0.5, 0.3208], ["Si", "1d", 0.5, 0.5, 0.1636], ["Si", "1d", 0.5, 0.5, 0.8304]], "relaxed_in": "r²SCAN", "starting_structure": "a calculated one from the Alexandria database"}, "ground_state": {"method": "r²SCAN", "program": "our DFT code", "energy_above_hull_meV_per_atom": 26, "magnetic_order": "none"}, "run_times": {"this_property": ["Our DFT code, r²SCAN single point with Bader charges (6 atoms, 630 k-points): 25 s on 4 vCPUs (AMD EPYC)."]}}